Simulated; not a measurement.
{"formula": "Ba3(BO3)As", "space_group": "P6_3/mmc", "property": "elastic stiffness", "method": {"name": "r²SCAN, from the stresses under strains of about 1% with the atoms relaxed, at 0 K", "program": "dft", "known_error": "In our tests of r²SCAN on semiconductors and insulators without moments, the bulk modulus was typically 6% from the measured one (167 crystals), and the shear modulus 4%, mostly too high (57)."}, "notes": ["The constants are the independent ones, in Voigt's notation, with x along a and y in the plane of a and b.", "The first three moduli are a polycrystal's, as Hill's means of Reuss's and Voigt's bounds, and they give the sound speeds and the Debye temperature. The hydrostatic bulk modulus is a single crystal's, in the limit of zero pressure. The minimum conductivity is Cahill's estimate of what vibrations alone would carry in the same solid fully disordered, at high temperature, and isn't the crystal's.", "An elastically stable crystal can still have unstable vibrations.", "The remaining notes are on the crystal's structure and ground state.", "The gap in r²SCAN is typically 20 to 30% too narrow, by our tests."], "structure": {"cell": {"a": 5.534, "c": 13.914}, "sites": [["Ba", "2b", 0, 0, 0.25], ["Ba", "4f", "1/3", "2/3", 0.6021], ["B", "2c", "1/3", "2/3", 0.25], ["As", "2a", 0, 0, 0], ["O", "6h", 0.4782, 0.9564, 0.25]], "relaxed_in": "r²SCAN", "starting_structure": "a measured one from the Crystallography Open Database"}, "values": {"bulk_modulus_GPa": 49.0, "shear_modulus_GPa": 29.7, "young_modulus_GPa": 74.1, "poisson_ratio": 0.25, "elastically_stable": true, "elastic_constants_GPa": {"C11": 112, "C12": 37.4, "C13": 26.3, "C33": 60.5, "C44": 25.1}, "density_g_per_cm3": 4.91, "hydrostatic_bulk_modulus_GPa": 46.4, "bulk_modulus_bounds_GPa": [46.4, 51.7], "shear_modulus_bounds_GPa": [28.8, 30.6], "universal_anisotropy_index": 0.43, "bulk_over_shear_modulus": 1.65, "young_moduli_along_x_y_z_GPa": [94.3, 94.3, 51.3], "linear_compressibilities_along_x_y_z_per_TPa": [4.45, 4.45, 12.7], "longitudinal_sound_speed_km_per_s": 4.25, "transverse_sound_speed_km_per_s": 2.46, "mean_sound_speed_km_per_s": 2.73, "debye_temperature_K": 285, "minimum_lattice_thermal_conductivity_W_per_m_K": 0.63}, "ground_state": {"method": "r²SCAN", "program": "dft", "energy_above_hull_meV_per_atom": 0, "magnetic_order": "none"}, "run_times": {"this_property": ["r²SCAN relaxation in a fixed cell for the elastic constants, 5 runs (16 atoms, 81 k-points): from 6 s (1 step) to 16 s (5 steps) on 16 vCPUs (AMD EPYC), summing to 57 s."]}}